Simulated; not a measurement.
{"formula": "Ca2GeO4", "space_group": "I4/mmm", "property": "point defect", "of": {"defect": "O vacancy", "site": ["O", "4e", 0, 0, 0.1614]}, "method": {"name": "HSE06 supercell at one k-point, with the atoms held where r²SCAN left them after a search in PBEsol, and corrected for its size", "program": "VASP 6.6.1, with our DFT code for the band gap and the permittivities, and pydefect 0.10.1 for the correction", "known_error": "Seven anion vacancies' levels were 0.5 eV from measured ones on average."}, "notes": ["The remaining notes are on the crystal's structure and ground state.", "A real form can lie above another if it is made at high pressure or temperature. DFT can also misrank two forms, as r²SCAN puts rutile above anatase, and hcp Co above bcc.", "The gap in r²SCAN is typically 20 to 30% too narrow, by our tests."], "caution": "Some of these results are doubtful; see the notes after them.", "values": {"host_band_gap_eV": 5.08, "stable_charges": [2, 0], "further_charges_may_be_stable": true, "transition_levels": [{"charges": "+2/0", "above_valence_band_eV": 3.15, "below_conduction_band_eV": 1.93}]}, "structure": {"cell": {"a": 3.73, "c": 11.706}, "sites": [["Ca", "4e", 0, 0, 0.3543], ["Ge", "2a", 0, 0, 0], ["O", "4c", 0, 0.5, 0], ["O", "4e", 0, 0, 0.1614]], "relaxed_in": "r²SCAN", "starting_structure": "a calculated one from the Materials Project"}, "ground_state": {"method": "r²SCAN", "program": "our DFT code", "energy_above_hull_meV_per_atom": 99, "magnetic_order": "none"}, "notes_on_the_results": {"notes": ["Charges from +2 to 0 were calculated, in a supercell of 63 atoms whose images lie 9.8 Å apart. There, at one mean-value k-point, away from Γ, VASP relaxed eight defect structures with PBEsol, and then, with r²SCAN, the best at each charge that the defect held. A relaxation stops, often at its first step in the second functional, once it is predicted to gain under 4 meV more in the first or 8 meV in the second, and that gain is counted. One that runs out of steps may have up to 50 meV left. The size correction (after Kumagai and Oba) uses a static permittivity of 12 to 25 by axis. Of two sites it is on the one that is lowest at a charge of +2, by 0.10 eV in PBEsol. Its other charges were started only there, and on another site its levels may differ.", "VASP then ran HSE06 on three of the defect's structures and on the perfect cell, with the atoms held. Those are the states that were stable in r²SCAN or might become so, and the hybrid hasn't tested any other charge. The valence-band top is the perfect cell's highest level, moved by r²SCAN's step from its k-point to the true top, and the gap of 5.1 eV is HSE06's by our DFT code.", "As the Fermi level rises through the gap, the defect's charge goes from +2 to 0. (+2/0) lies 3.15 eV above the valence-band top and 1.93 eV below the conduction-band bottom. It takes more than one electron at once (negative U), and there the charge +1 lies 0.28 eV higher. No negative state was found to be stable in the gap.", "Counting from the valence-band top, the study from r²SCAN's energies, in the same gap, has (+2/0) at 3.06 eV.", "At a charge of +2, its nearest Ge (at first 1.89 Å away) moves about 0.1 Å outwards, and its nearest Ca (at first 2.26 Å away) moves about 0.15 Å outwards. At a charge of 0, its nearest Ge (at first 1.89 Å away) moves about 0.85 Å inwards, and its nearest Ca (at first 2.26 Å away) moves about 0.05 Å outwards.", "No run was made at a negative charge, since the search stops where PBEsol shows no level of the defect's own for more electrons, so such a state isn't ruled out.", "HSE06 often makes so wide a gap too narrow, by a few tenths of an eV or, in the widest, by over 2 eV, so levels may lie further from one edge or both than is given, and one just inside the true gap may be missed.", "The remaining notes are on the crystal's structure and ground state.", "The crystal lies 99 meV per atom above another structure of this formula, a measured one (COD 2104154) in space group Pnma."]}, "run_times": {"this_property": ["Our DFT code, r²SCAN single point (7 atoms, 100 k-points): 5 s on 4 vCPUs (AMD EPYC).", "Our DFT code, HSE06 single point with band energies (7 atoms, 75 k-points, bands at 3 k-points): 16 s on 16 vCPUs (AMD EPYC).", "Our DFT code, r²SCAN single point with band energies (7 atoms, 243 k-points, bands at 4 k-points): 4 s on 4 vCPUs (AMD EPYC).", "Our DFT code, r²SCAN DFPT Γ-point phonons, permittivity and Born charges with their ground state (7 atoms, 100 k-points, further k-points of its own for the field's response): 20 s on 4 vCPUs (AMD EPYC).", "pydefect, finite-size charge corrections, 9 runs: 2 to 3 s each on 4 vCPUs (AMD EPYC), summing to 20 s.", "Its runs, timed or not, include those on the perfect crystal, and the semilocal search for the defect's structures."]}}